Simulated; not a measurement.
{"formula": "BiIn2SbO8", "space_group": "Cmmm", "property": "spin–orbit splittings at the band edges", "method": {"name": "r²SCAN with spin–orbit coupling", "program": "dft", "known_error": "In our tests on 11 semiconductors with no atom heavier than tellurium, r²SCAN's split-off energies were typically 5% under the measured ones (in Carrier and Wei, arXiv:cond-mat/0403409), while its gaps are usually too narrow, and its spin splittings have had only one test against measurement (Sakano et al., arXiv:1205.3005)."}, "notes": ["The bands, and so the gap, were made self-consistent with spin–orbit coupling, with no atom moved.", "The crystal has an inversion, which with time reversal keeps every level twofold, so no band's spins are split.", "The remaining notes are on the crystal's structure and ground state.", "The gap of an oxide of Zn, Cd, In or tetravalent Sn in r²SCAN is often half the real one."], "values": {"r²SCAN_gap_without_the_coupling_eV": 0.31, "r²SCAN_gap_with_the_coupling_eV": 0.34, "valence_top_at": "Γ", "conduction_bottom_at": "Γ", "valence_spin_splitting_meV": 0, "valence_spin_splitting_coefficient_α_eV_Å": 0, "conduction_spin_splitting_meV": 0, "conduction_spin_splitting_coefficient_α_eV_Å": 0}, "structure": {"cell": {"a": 6.72, "b": 6.997, "c": 6.54}, "sites": [["Bi", "2a", 0, 0, 0], ["In", "4l", 0, 0.5, 0.2563], ["Sb", "2d", 0, 0, 0.5], ["O", "4g", 0.3039, 0, 0], ["O", "4h", 0.2911, 0, 0.5], ["O", "8n", 0, 0.1865, 0.2625]], "relaxed_in": "r²SCAN", "starting_structure": "a calculated one from the Alexandria database"}, "ground_state": {"method": "r²SCAN", "program": "dft", "energy_above_hull_meV_per_atom": 31, "magnetic_order": "none"}, "notes_on_the_results": {"notes": ["Without the coupling, neither edge is a threefold level that lies clear of the other bands, so no split-off energy is given."]}, "run_times": {"this_property": ["r²SCAN+SOC single point with band energies (12 atoms, 96 k-points, with a search for the band edges over many further k-points): 13 s on 16 vCPUs (AMD EPYC)."]}}